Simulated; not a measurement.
{"formula": "Ti3Zn", "space_group": "Pmmn", "property": "orbital make-up of the electronic states", "method": {"name": "r²SCAN, with Löwdin's projections of the states", "program": "our DFT code", "known_error": "In our tests on 61 crystals, our DFT code and VASP agreed within 0.05 eV on a centre and 1 point on a share nine times in ten, but another choice of orbitals often changes a share by 10 to 60% of itself, and typically moves a centre by 0.1 eV, or by 0.3 for an early metal's d and 0.7 for a metal's p."}, "notes": ["Our DFT code projects the states on free atoms' orbitals, made orthogonal by Löwdin's method, and our own script averages over energy, so counts and shares are approximate.", "A shell's centre is the mean energy of the middle 80% of its filled states, over all its element's atoms, and its marks are the means around their 10% and 90% points. Its count includes its share of the bonds, so a formally empty shell has one too.", "In our tests against measurement (in arXiv:1505.05245 and arXiv:2007.11150), r²SCAN put the d states of Zn and Cd 1.6 to 3.2 eV too high.", "Energies are from the Fermi level, and states are counted down to −17 eV. A shell may have gaps between its marks, so its centre is a mean and needn't be a level. Weight in a distant band can pull a mark far out, and the centre too.", "Densities of states are of both spins, and are converged to about 5%, except beside narrow peaks and in dips. Those at the Fermi level are averaged over about 0.1 eV, so beside a steep edge they take in its tail.", "The rest of the states lies in shells that aren't named, such as most elements' outer s, or in no orbital, as between the atoms. Most metals' empty p shells aren't projected on, so their neighbours' counts and shares take in part of that weight."], "caution": "The crystal's structure or ground state is in some doubt; see the notes after the results.", "values": {"filled_shells": {"Ti 3d": {"electrons_per_atom": 3.1, "centre_eV": -1.13, "lower_mark_eV": -3.1, "upper_mark_eV": -0.3}, "Zn 3d": {"electrons_per_atom": 9.9, "centre_eV": -6.97, "lower_mark_eV": -7.0, "upper_mark_eV": -6.9}}, "states_at_the_fermi_level_per_eV_per_atom": 0.65, "mean_states_per_eV_per_atom_in_ranges_from_the_fermi_level": {"−1.5 to 0 eV": 1.26, "−0.3 to 0 eV": 1.09, "0 to 0.3 eV": 0.74, "0 to 1.5 eV": 1.1}, "shares_at_the_fermi_level_percent": {"Ti 3d": 84, "Zn 3d": 1, "the rest": 15}, "states_at_the_fermi_level_per_eV_per_atom_of_its_element": {"Ti 3d": 0.72, "Zn 3d": 0.018}}, "structure": {"origin_choice": 2, "cell": {"a": 4.67, "b": 5.528, "c": 5.022}, "sites": [["Ti", "2a", 0.25, 0.25, 0.1364], ["Ti", "4e", 0.25, 0.0029, 0.6517], ["Zn", "2b", 0.25, 0.75, 0.1617]], "relaxed_in": "r²SCAN", "starting_structure": "a calculated one from the Open Quantum Materials Database"}, "ground_state": {"method": "r²SCAN", "program": "our DFT code", "energy_above_hull_meV_per_atom": 34, "magnetic_order": "antiferromagnetic"}, "notes_on_the_results": {"notes": ["Within 1.5 eV of the Fermi level the density of states, per eV and atom and averaged over about 0.1 eV, is highest (1.59) at −0.90 eV. It stays above half of that from −1.13 to −0.08 eV. Within 1.5 eV of the Fermi level it is lowest (0.63) at +0.05 eV.", "The remaining notes are on the crystal's structure and ground state.", "Another structure of this formula, one built by analogy with a form of Ti₃Hg, in space group Pm-3n, lies 24 meV per atom below the crystal.", "DFT often gives a metal weak moments that the real one lacks, so this one's may not be real."]}, "run_times": {"this_property": ["Our DFT code, r²SCAN single point with density of states (8 atoms, 392 k-points, 2,184-point k-mesh for the density of states, spin-polarised): 41 s on 16 vCPUs (AMD EPYC)."]}}